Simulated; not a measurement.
{"formula": "Sc5Sn2As", "space_group": "I4/mcm", "property": "relaxed structure and formation energy", "method": {"name": "r²SCAN", "program": "dft", "known_error": "On alloys and other crystals with few anions or none in our tests, it missed measured formation enthalpies by 0.05 eV per atom and volumes by 1.5% on average. Its competing phases and elements may have used any of our builds. Put on one zero, their energies agreed within 0.13 meV per atom in nine of ten, but about one magnetic run in fifty ended in another state."}, "notes": ["The values with spin–orbit coupling rest on a further run, with no atom moved and the spins started along c. All the others leave it out.", "The hull is built from a list of measured and predicted phases of these elements, in the same method. Most of those were relaxed by a learned potential and then loosely by DFT, which in a few left the potential's cell as it was.", "In our tests the cohesive energies of 22 transition metals missed by 0.4 eV per atom on average, and a compound carries its elements' errors in proportion.", "The states at the Fermi level are averaged over about 0.1 eV.", "A label such as Sc1 counts that element's sites, in the structure's order.", "Our list of phases has no other structure of this formula, so none was compared.", "r²SCAN puts grey tin, the reference for Sn, about 0.1 eV per atom too far below white tin, the metal (against the real difference in Mehl et al., arXiv:2010.07168). So a metal's formation energy can be about 0.1 eV too high for each Sn atom, as our fit to measured intermetallics also finds, with a wide scatter. That changes its energy above the hull only where elemental Sn is a competing phase.", "r²SCAN can give a metal moments that are too large, or that the real one lacks, and can choose the wrong order."], "caution": "Some of these results are doubtful; see the notes after them.", "values": {"formation_energy_eV_per_atom": -0.734, "energy_above_hull_meV_per_atom": 182, "cohesive_energy_eV_per_atom": 4.43, "band_gap_eV": 0.0, "states_at_fermi_level_per_eV_per_atom": 0.79, "unenhanced_sommerfeld_coefficient_mJ_per_K2_per_mol_of_atoms": 1.85, "density_g_per_cm3": 4.99, "volume_Å3_per_atom": 22.35, "magnetic_order": "ferromagnetic", "kind_of_order_is_decided_in_this_method": false, "net_moment_μB_per_formula_unit": 2.41, "formation_energy_with_spin_orbit_eV_per_atom": -0.735, "band_gap_with_spin_orbit_eV": 0.0, "states_at_fermi_level_with_spin_orbit_per_eV_per_atom": 0.79, "dimensions_of_bonding": 3, "is_polar": false, "nearest_neighbours_Å": {"Sc–Sn": 2.88, "Sc–As": 3.06}, "neighbours": {"Sc1": "4 Sn at 2.88 Å, 2 As at 3.19 Å and 8 Sc at 3.45 Å", "Sc2": "3 Sn (1 at 2.90 and 2 at 3.01 Å), 2 As at 3.06 Å and 6 Sc (1 at 3.07, 3 at 3.38 and 2 at 3.45 Å)", "Sn": "8 Sc (2 at 2.88, 2 at 2.90 and 4 at 3.01 Å) and 1 Sn at 3.01 Å", "As": "10 Sc (8 at 3.06 and 2 at 3.19 Å)"}, "lowest_mixture_of_other_formulas": [{"formula": "Sc5Sn3", "space_group": "P6_3/mcm", "share_of_atoms": 0.667, "formation_energy_eV_per_atom": -0.753, "structure_is_from": "the Materials Project"}, {"formula": "Sc5As3", "space_group": "Pnma", "share_of_atoms": 0.333, "formation_energy_eV_per_atom": -1.244, "structure_is_from": "the Materials Project"}], "energy_above_that_mixture_meV_per_atom": 182}, "structure": {"cell": {"a": 7.489, "c": 12.755}, "sites": [["Sc", "4c", 0, 0, 0], ["Sc", "16l", 0.1594, 0.6594, 0.1561], ["Sn", "8h", 0.358, 0.858, 0], ["As", "4a", 0, 0, 0.25]], "relaxed_in": "r²SCAN", "before_relaxation": {"source": "a guess, made by putting other elements into a known structure and scaling its cell", "space_group": "I4/mcm", "cell": {"a": 7.206, "c": 13.163}, "sites": [["Sc", "4c", 0, 0, 0], ["Sc", "16l", 0.1701, 0.6701, 0.137], ["Sn", "8h", 0.3803, 0.8803, 0], ["As", "4a", 0, 0, 0.25]]}}, "notes_on_the_results": {"notes": ["DFT reaches this structure both by itself and after a learned potential has taken the relaxation's first steps. No distortion of lower symmetry was looked for, except any that an order of spins or orbitals brings, so the crystal may be unstable against one.", "The formation energy is relative to hcp Sc (ferromagnetic in r²SCAN, unlike the real metal; the moments lower that metal by about 40 meV per Sc atom), grey Sn and black As (not its usual form).", "The magnetic order is undecided, since the lowest states are too close to rank with confidence."]}, "run_times": {"relaxation_and_ground_state": ["The learned potential PET-MAD, first guess at the structure, which DFT may not use (16 atoms): 15 s on 4 vCPUs (AMD EPYC).", "r²SCAN single point, 3 runs (16 atoms): from 14 s (3×3×3 k-mesh, spin-polarised) to 22 s (32 k-points, spin-polarised) on 4 vCPUs (Intel Xeon), summing to 55 s.", "r²SCAN single point, 16 runs (spin-polarised): from 10 s (16 atoms, 147 k-points, light settings) to 49 s (32 atoms, 128 k-points) on 16 vCPUs, summing to 7.5 min.", "r²SCAN relaxation, 3 runs (16 atoms, spin-polarised): from 17 s (75 k-points, 5 steps) to 29 s (5×5×5 k-mesh, 6 steps) on 16 vCPUs (Intel Xeon), summing to 66 s.", "r²SCAN single point, 3 runs (16 atoms, 147 k-points, spin-polarised, light settings): 2.2 to 5.6 min each on 16 vCPUs (AMD EPYC), summing to 11 min.", "r²SCAN single point with band energies (16 atoms, 256 k-points, bands at 70 k-points, spin-polarised): 32 s on 16 vCPUs (AMD EPYC).", "r²SCAN single point with density of states (16 atoms, 75 k-points, 600-point k-mesh for the density of states, spin-polarised): 19 s on 16 vCPUs (AMD EPYC).", "r²SCAN+SOC single point with density of states (16 atoms, 75 k-points, 600-point k-mesh for the density of states): 41 s on 16 vCPUs (AMD EPYC).", "Together these used 5.6 vCPU-hours."]}}